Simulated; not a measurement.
{"formula": "Sc2ZrZn3", "space_group": "P-3m1", "property": "relaxed structure and formation energy", "method": {"name": "r²SCAN", "program": "dft", "known_error": "On alloys and other crystals with few anions or none in our tests, it missed measured formation enthalpies by 0.05 eV per atom and volumes by 1.5% on average. Its competing phases and elements may have used any of our builds. Put on one zero, their energies agreed within 0.13 meV per atom in nine of ten, but about one magnetic run in fifty ended in another state."}, "notes": ["A learned potential took the relaxation's first steps, and DFT finished it. No distortion of lower symmetry was looked for, except any that an order of spins or orbitals brings, so the crystal may be unstable against one.", "The hull is built from a list of measured and predicted phases of these elements, in the same method. Most of those were relaxed by a learned potential and then loosely by DFT, which in a few left the potential's cell as it was.", "In our tests the cohesive energies of 22 transition metals missed by 0.4 eV per atom on average, and a compound carries its elements' errors in proportion.", "The states at the Fermi level are averaged over about 0.1 eV.", "A label such as Zn1 counts that element's sites, in the structure's order.", "The formation energy is relative to hcp Sc (ferromagnetic in r²SCAN, unlike the real metal; the moments lower that metal by about 40 meV per Sc atom), ω-Zr (lower in r²SCAN than its usual form) and hcp Zn."], "caution": "Some of these results are doubtful; see the notes after them.", "values": {"formation_energy_eV_per_atom": -0.362, "energy_above_hull_meV_per_atom": 17, "cohesive_energy_eV_per_atom": 3.39, "band_gap_eV": 0.0, "states_at_fermi_level_per_eV_per_atom": 0.65, "unenhanced_sommerfeld_coefficient_mJ_per_K2_per_mol_of_atoms": 1.54, "density_g_per_cm3": 5.67, "volume_Å3_per_atom": 18.43, "magnetic_order": "antiferromagnetic", "kind_of_order_is_decided_in_this_method": true, "net_moment_μB_per_formula_unit": 0.0, "dimensions_of_bonding": 3, "is_polar": false, "nearest_neighbours_Å": {"Sc–Zn": 2.88, "Zr–Zn": 2.88}, "neighbours": {"Sc": "8 Zn (7 at 2.88 and 1 at 2.90 Å), 3 Sc at 3.32 Å and 3 Zr at 3.33 Å", "Zr": "8 Zn (6 at 2.88 and 2 at 2.89 Å) and 6 Sc at 3.33 Å", "Zn1": "6 Sc at 2.88 Å, 2 Zr at 2.89 Å and 6 Zn at 3.32 Å", "Zn2": "5 Sc (4 at 2.88 and 1 at 2.90 Å), 3 Zr at 2.88 Å and 6 Zn (3 at 3.32 and 3 at 3.34 Å)"}, "lowest_mixture_of_other_formulas": [{"formula": "ScZn", "space_group": "Pm-3m", "share_of_atoms": 0.667, "formation_energy_eV_per_atom": -0.407, "structure_is_from": "the Materials Project"}, {"formula": "ZrZn", "space_group": "Pm-3m", "share_of_atoms": 0.333, "formation_energy_eV_per_atom": -0.322, "structure_is_from": "the Materials Project"}], "energy_above_that_mixture_meV_per_atom": 17}, "structure": {"cell": {"a": 4.701, "c": 5.779}, "sites": [["Sc", "2d", "1/3", "2/3", 0.334], ["Zr", "1a", 0, 0, 0], ["Zn", "1b", 0, 0, 0.5], ["Zn", "2d", "1/3", "2/3", 0.8316]], "relaxed_in": "r²SCAN", "before_relaxation": {"source": "a calculated one from the Alexandria database", "space_group": "P-3m1", "cell": {"a": 4.721, "c": 5.82}, "sites": [["Sc", "2d", "1/3", "2/3", 0.3334], ["Zr", "1a", 0, 0, 0], ["Zn", "1b", 0, 0, 0.5], ["Zn", "2d", "1/3", "2/3", 0.8317]]}}, "notes_on_the_results": {"notes": ["Another structure of this formula, one from Alexandria in space group P4/mmm, lies 10 meV per atom below the crystal. That structure has a formation energy of −0.372 eV per atom and 18.4 Å³ per atom, and is listed with 6 atoms in its primitive cell. On its own mesh of k-points, that structure's gap is zero in r²SCAN.", "DFT often gives a metal weak moments that the real one lacks, so this one's may not be real.", "In its magnetic order, a distortion strains the crystal by up to 0.4%, which is averaged out in the structure that is given."]}, "run_times": {"relaxation_and_ground_state": ["The learned potential PET-MAD, first guess at the structure, which DFT may not use (6 atoms): 13 s on 4 vCPUs (AMD EPYC).", "r²SCAN single point, 11 runs: from 10 s (6 atoms, 576 k-points, light settings) to 78 s (6 atoms, 525 k-points, spin-polarised, light settings) on 4 vCPUs (Intel Xeon), summing to 6.2 min.", "r²SCAN single point, 3 runs (12 atoms, spin-polarised): from 21 s (288 k-points, light settings) to 29 s (540 k-points) on 16 vCPUs (Intel Xeon), summing to 72 s.", "r²SCAN relaxation (6 atoms, 448 k-points, 5 steps): 20 s on 4 vCPUs (Intel Xeon).", "r²SCAN relaxation, 3 runs: from 11 s (6 atoms, 972 k-points, 3 steps) to 33 s (12 atoms, 540 k-points, spin-polarised, 4 steps) on 16 vCPUs, summing to 55 s.", "r²SCAN single point with band energies (12 atoms, 540 k-points, bands at 298 k-points, spin-polarised): 49 s on 16 vCPUs (AMD EPYC).", "Together these used 74 vCPU-minutes."]}}